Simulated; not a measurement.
{"material": "TaPd₃ on β-Ga₂O₃(100)", "family": "contacts to zinc oxide and gallium oxide", "design": {"semiconductor": "beta-Ga2O3", "face": "(100)", "contact": "TaPd3"}, "name": "TaPd₃ on β-Ga₂O₃(100)", "semiconductor": "beta-Ga2O3", "semiconductor_face": "(100)", "contact": "TaPd3", "contact_structure": "relaxed from COD 1523443", "contact_space_group": "I4/mmm", "spin": "none, so any magnetic order is left out", "terminating_element": null, "segregated_element": null, "method": "Periodic cells of alternating semiconductor and contact, each with two interfaces and its own orientation of the contact, which takes the strain. The learned potential PET-MAD chose each cell's endings and arrangement. The DFT code then relaxed all but the semiconductor's middle in r²SCAN (PAW, 480 eV). A barrier joins r²SCAN's Fermi level to the bulk's HSE06 band edges through the electrostatic potential in that middle. It and the interface energy are means of the cell's two interfaces. The interface energy is against the bulk semiconductor and the strained contact, whose strain energy is the learned potential's, at the chemical potentials given, which are in the middle of any range that is left free, and against the pure element for any added atoms. That with no reservoir has each cell at the potentials that favour it least, of those that the two crystals allow. A relaxation has settled once its forces are under 0.12 eV/Å and the next step promises under 0.03 eV, or once they are under 0.35 eV/Å and two steps have gained under 0.03 eV.", "check_against_measurements": {"summary": "This method failed its comparison with measurements on such contacts. Against published electron barriers of 28 contacts on ZnO and β-Ga₂O₃, it was 0.57 eV off (root mean square), and 0.28 eV too low on average. The difference between two contacts was 0.75 eV off, which is worse than the 0.25 eV of predicting none, as it makes barriers vary with the metal far more than measured ones do. Compounds and interface energies are unchecked. That comparison came before the search was made to favour stoichiometric faces, and a rerun of most of its cases was still worse than predicting none. The calculated gaps of ZnO and β-Ga₂O₃ are only 2.50 and 4.19 eV, against a measured 3.35 (as quoted in Allen's thesis, University of Canterbury, 2008) and 4.88 (as quoted by Mock et al., Physical Review B 96, 245205, 2017), so hole barriers are probably too low. So these values are this method's, and aren't known to be a real contact's.", "properties": {}}, "notes": ["every interface is clean and at 0 K; the search lets the outer 3 to 4 Å of each crystal mix, which for a reactive metal can take up most or all of the contact, as that may be only 11 Å thick", "the search is short and can miss the lowest arrangement, and the barriers have no image lowering or band bending", "the k-mesh is shifted to leave out the zone's centre, so states at a band's very edge aren't sampled; a negative barrier means that the Fermi level lies in the band, and its size is rough", "in choosing the cells, any more or less O than a stoichiometric face has was priced at whichever end of the semiconductor's range of chemical potentials favours it least"], "caution": "Some of these results are doubtful; see the notes after them.", "electron_barrier_eV": 0.62, "hole_barrier_eV": 3.56, "hse06_band_gap_eV": 4.19, "interface_energy_J_per_m2": 0.04, "interface_energy_with_no_reservoir_J_per_m2": 1.06, "values_are": "means over the cells", "cells_without_a_result": 0, "barrier_standard_error_eV": 0.27, "barrier_standard_error_is": "from the 0.27 eV by which such a contact's cells usually scatter", "chemical_potentials_against_the_elements_eV": {"Ga": -2.61, "O": -1.74, "Ta": -0.98, "Pd": -0.33}, "cells": [{"contact_face": "(112)", "contact_strains_percent": [5.5, -6.2], "area_angstrom2": 52.9, "formula": "Ga49O77Pd37Ta13", "electron_barrier_eV": 0.62, "hole_barrier_eV": 3.56, "interface_energy_J_per_m2": 0.04, "rough_electron_barriers_at_the_semiconductors_upper_and_lower_faces_from_the_field_in_its_middle_eV": [0.68, 0.56], "k_mesh": [6, 4, 1], "largest_force_eV_per_angstrom": 0.083, "relaxation_settled": true, "thickest_mixed_layer_angstrom": 3.0, "contact_atoms": 50, "contact_atoms_over_3.6_angstrom_from_the_semiconductors": 28, "structure_from_the_learned_potential": {"lattice_angstrom": [[0.0, 5.808, 0.0], [-9.115, 0.0, 0.0], [2.337, 0.9, 40.643]], "species": ["Pd", "Pd", "Pd", "Pd", "Pd", "Ta", "Ta", "Pd", "Pd", "Pd", "Pd", "Pd", "Pd", "Pd", "Ta", "O", "Pd", "O", "Ta", "O", "O", "O", "Ga", "Ga", "Ga", "Ga", "O", "O", "O", "O", "O", "O", "Ga", "Ga", "Ga", "Ga", "Ga", "Ga", "O", "O", "O", "O", "O", "O", "O", "O", "O", "O", "O", "O", "Ga", "Ga", "Ga", "Ga", "Ga", "Ga", "O", "O", "O", "O", "O", "O", "Ga", "Ga", "Ga", "Ga", "Ga", "Ga", "O", "O", "O", "O", "O", "O", "O", "O", "O", "O", "O", "O", "Ga", "Ga", "Ga", "Ga", "Ga", "Ga", "O", "O", "O", "O", "O", "O", "Ga", "Ga", "Ga", "Ga", "Ga", "Ga", "O", "O", "O", "O", "O", "O", "O", "O", "O", "O", "O", "O", "Ga", "Ga", "Ga", "Ga", "Ga", "Ga", "O", "O", "O", "O", "O", "O", "Ga", "Ga", "Ga", "Ga", "O", "Ga", "Ga", "O", "O", "O", "O", "O", "O", "O", "O", "O", "Ta", "Ta", "O", "Ga", "O", "Ga", "Pd", "Ta", "Pd", "Pd", "Pd", "Pd", "Pd", "Ga", "Pd", "Pd", "Pd", "Ta", "Pd", "Pd", "Ta", "Pd", "Pd", "Pd", "Ta", "Ta", "Pd", "Pd", "Pd", "Pd", "Pd", "Pd", "Ta", "Ta", "Pd", "Pd", "Pd", "Pd"], "cartesian_positions_angstrom": [[-7.712, 5.033, -15.784], [-5.53, 0.711, -15.645], [-3.188, 2.112, -15.677], [-0.967, 0.546, -15.621], [-7.861, 2.109, -15.674], [-0.97, 3.611, -15.613], [-5.545, 3.436, -15.581], [-3.309, 4.972, -15.611], [-6.042, 4.99, -13.484], [-8.47, 3.841, -13.493], [-1.474, 2.1, -13.447], [-6.34, 2.088, -13.419], [-1.765, 5.019, -13.352], [-3.918, 3.414, -13.324], [-3.964, 0.81, -13.259], [-4.099, 0.758, -11.415], [-5.414, 3.474, -11.07], [-7.825, 1.494, -11.112], [-9.015, 2.928, -11.034], [-7.735, 4.333, -10.966], [-1.543, 4.313, -10.944], [-1.557, 1.718, -10.926], [-3.036, 3.019, -10.788], [-4.603, 5.41, -10.008], [-1.583, 0.096, -9.98], [-7.609, 0.068, -9.975], [-6.063, 0.157, -9.023], [-3.11, 0.002, -8.982], [-0.041, 0.11, -8.983], [-9.089, 2.938, -8.987], [-6.039, 2.933, -8.922], [-3.02, 2.853, -8.88], [-7.533, 2.94, -7.89], [-1.487, 2.927, -7.847], [-4.573, 2.887, -7.852], [-6.072, 5.751, -7.044], [-0.001, 5.763, -7.036], [-3.054, 5.724, -7.03], [-7.602, 4.559, -7.037], [-1.508, 4.536, -7.0], [-4.565, 4.521, -6.998], [-7.6, 1.361, -6.907], [-1.511, 1.341, -6.899], [-4.553, 1.32, -6.866], [-3.027, 0.149, -5.062], [0.004, 0.155, -5.062], [-6.086, 0.151, -5.064], [-3.038, 2.77, -4.931], [0.0, 2.77, -4.931], [-6.076, 2.77, -4.931], [-1.519, 1.561, -4.864], [-7.596, 1.561, -4.864], [-4.557, 1.561, -4.864], [-3.038, 4.38, -4.054], [0.0, 4.38, -4.054], [-6.076, 4.38, -4.054], [-1.519, 4.423, -3.02], [-7.596, 4.423, -3.02], [-4.557, 4.423, -3.02], [-1.519, 1.426, -2.931], [-7.596, 1.426, -2.931], [-4.557, 1.426, -2.931], [0.0, 1.469, -1.897], [-6.076, 1.469, -1.897], [-3.038, 1.469, -1.897], [-1.519, 4.288, -1.087], [-7.596, 4.288, -1.087], [-4.557, 4.288, -1.087], [0.0, 3.079, -1.02], [-6.076, 3.079, -1.02], [-3.038, 3.079, -1.02], [0.0, 5.69, -0.913], [-6.076, 5.69, -0.913], [-3.038, 5.69, -0.913], [-1.519, 4.504, 0.913], [-7.596, 4.504, 0.913], [-4.557, 4.504, 0.913], [-1.519, 1.308, 1.02], [-7.596, 1.308, 1.02], [-4.557, 1.308, 1.02], [0.0, 0.099, 1.087], [-6.076, 0.099, 1.087], [-3.038, 0.099, 1.087], [-1.519, 2.918, 1.897], [-7.596, 2.918, 1.897], [-4.557, 2.918, 1.897], [0.0, 2.961, 2.931], [-6.076, 2.961, 2.931], [-3.038, 2.961, 2.931], [0.0, 5.772, 3.02], [-6.076, 5.772, 3.02], [-3.038, 5.772, 3.02], [-7.596, 0.006, 4.054], [-4.557, 0.006, 4.054], [-1.519, 0.006, 4.054], [0.0, 2.826, 4.864], [-6.076, 2.826, 4.864], [-3.038, 2.826, 4.864], [-7.596, 1.616, 4.931], [-4.557, 1.616, 4.931], [-1.519, 1.616, 4.931], [-7.596, 4.231, 5.056], [-4.558, 4.232, 5.062], [-1.518, 4.232, 5.062], [-6.091, 3.047, 6.892], [-3.037, 3.047, 6.892], [-9.1, 3.042, 6.896], [-9.11, 5.647, 6.974], [-6.085, 5.652, 6.973], [-3.038, 5.655, 6.993], [-1.521, 4.448, 7.036], [-4.56, 4.452, 7.038], [-7.596, 4.445, 7.034], [-9.111, 1.447, 7.836], [-6.072, 1.454, 7.833], [-3.036, 1.459, 7.857], [-4.57, 1.497, 8.886], [-1.501, 1.485, 8.89], [-7.591, 1.404, 8.909], [-1.51, 4.355, 8.99], [-4.576, 4.37, 8.991], [-7.597, 4.348, 9.023], [-3.042, 4.439, 10.007], [-0.013, 4.298, 10.017], [-6.071, 4.345, 10.031], [-7.572, 1.596, 10.787], [-3.054, 0.256, 10.838], [-1.611, 1.56, 10.811], [-4.48, 1.584, 10.816], [-6.045, 2.732, 10.924], [-0.02, 2.692, 10.939], [-3.032, 2.864, 10.989], [-0.024, 0.023, 11.127], [-6.048, 0.087, 11.132], [-7.63, 1.386, 12.798], [-1.549, 1.163, 12.821], [-4.57, 1.295, 12.857], [-7.481, 4.567, 12.9], [-0.083, 5.752, 13.172], [-6.006, 0.052, 13.237], [-0.735, 4.06, 13.475], [-8.216, 2.965, 13.796], [-4.87, 4.457, 13.838], [-3.028, 1.534, 13.936], [-0.224, 1.362, 15.656], [-4.761, 4.298, 15.738], [-7.02, 5.828, 15.783], [-4.838, 1.598, 15.824], [-2.438, 2.998, 15.884], [-2.589, 5.855, 15.97], [-7.204, 3.048, 15.996], [-0.275, 4.561, 16.142], [-5.439, 5.893, 18.105], [-0.878, 2.948, 18.148], [-5.532, 2.996, 18.163], [-3.234, 1.633, 18.126], [-0.984, 0.145, 18.228], [-3.188, 4.392, 18.165], [-7.766, 1.46, 18.142], [-7.759, 4.529, 18.228], [-6.241, 1.53, 20.403], [-1.699, 1.572, 20.437], [-1.68, 4.432, 20.457], [-6.252, 4.472, 20.429], [-3.977, 3.019, 20.435], [-8.517, 2.997, 20.446], [-3.955, 0.078, 20.425], [-8.546, 0.1, 20.469], [-4.727, 4.421, 22.715], [-0.161, 4.472, 22.713], [-0.16, 1.513, 22.756], [-4.722, 1.598, 22.696], [-2.457, 0.107, 22.728], [-6.979, 0.109, 22.679], [-2.42, 2.989, 22.712], [-7.024, 2.97, 22.714]]}, "structure_relaxed_in_r2scan": {"lattice_angstrom": [[0.0, 5.808, 0.0], [-9.115, 0.0, 0.0], [2.46, 0.955, 40.605]], "species": ["Pd", "Pd", "Pd", "Pd", "Pd", "Ta", "Ta", "Pd", "Pd", "Pd", "Pd", "Pd", "Pd", "Pd", "Ta", "O", "Pd", "O", "Ta", "O", "O", "O", "Ga", "Ga", "Ga", "Ga", "O", "O", "O", "O", "O", "O", "Ga", "Ga", "Ga", "Ga", "Ga", "Ga", "O", "O", "O", "O", "O", "O", "O", "O", "O", "O", "O", "O", "Ga", "Ga", "Ga", "Ga", "Ga", "Ga", "O", "O", "O", "O", "O", "O", "Ga", "Ga", "Ga", "Ga", "Ga", "Ga", "O", "O", "O", "O", "O", "O", "O", "O", "O", "O", "O", "O", "Ga", "Ga", "Ga", "Ga", "Ga", "Ga", "O", "O", "O", "O", "O", "O", "Ga", "Ga", "Ga", "Ga", "Ga", "Ga", "O", "O", "O", "O", "O", "O", "O", "O", "O", "O", "O", "O", "Ga", "Ga", "Ga", "Ga", "Ga", "Ga", "O", "O", "O", "O", "O", "O", "Ga", "Ga", "Ga", "Ga", "O", "Ga", "Ga", "O", "O", "O", "O", "O", "O", "O", "O", "O", "Ta", "Ta", "O", "Ga", "O", "Ga", "Pd", "Ta", "Pd", "Pd", "Pd", "Pd", "Pd", "Ga", "Pd", "Pd", "Pd", "Ta", "Pd", "Pd", "Ta", "Pd", "Pd", "Pd", "Ta", "Ta", "Pd", "Pd", "Pd", "Pd", "Pd", "Pd", "Ta", "Ta", "Pd", "Pd", "Pd", "Pd"], "cartesian_positions_angstrom": [[-7.787, 4.974, -15.729], [-5.608, 0.672, -15.634], [-3.261, 2.07, -15.645], [-1.05, 0.477, -15.619], [-7.955, 2.04, -15.62], [-1.042, 3.579, -15.586], [-5.633, 3.397, -15.561], [-3.397, 4.929, -15.574], [-6.104, 4.914, -13.463], [-8.515, 3.759, -13.465], [-1.515, 2.033, -13.439], [-6.365, 2.002, -13.396], [-1.812, 4.963, -13.362], [-3.957, 3.33, -13.252], [-4.002, 0.745, -13.285], [-4.061, 0.663, -11.433], [-5.426, 3.429, -11.005], [-7.805, 1.525, -11.093], [-9.011, 2.959, -11.084], [-7.742, 4.358, -10.912], [-1.518, 4.326, -10.915], [-1.531, 1.72, -10.928], [-3.034, 3.017, -10.832], [-4.588, 5.398, -10.001], [-1.576, 0.112, -9.975], [-7.613, 0.105, -9.951], [-6.054, 0.137, -9.006], [-3.098, -0.005, -8.964], [-0.042, 0.131, -8.952], [-9.094, 2.943, -8.958], [-6.043, 2.915, -8.889], [-3.021, 2.851, -8.886], [-7.554, 2.946, -7.893], [-1.488, 2.928, -7.864], [-4.56, 2.885, -7.849], [-6.068, 5.748, -7.045], [-0.002, 5.761, -7.029], [-3.046, 5.722, -7.028], [-7.6, 4.561, -7.009], [-1.507, 4.531, -6.977], [-4.559, 4.519, -6.979], [-7.597, 1.359, -6.884], [-1.517, 1.343, -6.876], [-4.549, 1.315, -6.848], [-3.026, 0.156, -5.037], [0.004, 0.162, -5.037], [-6.082, 0.158, -5.041], [-3.038, 2.77, -4.931], [0.0, 2.77, -4.931], [-6.076, 2.77, -4.931], [-1.519, 1.561, -4.864], [-7.596, 1.561, -4.864], [-4.557, 1.561, -4.864], [-3.038, 4.38, -4.054], [0.0, 4.38, -4.054], [-6.076, 4.38, -4.054], [-1.519, 4.423, -3.02], [-7.596, 4.423, -3.02], [-4.557, 4.423, -3.02], [-1.519, 1.426, -2.931], [-7.596, 1.426, -2.931], [-4.557, 1.426, -2.931], [0.0, 1.469, -1.897], [-6.076, 1.469, -1.897], [-3.038, 1.469, -1.897], [-1.519, 4.288, -1.087], [-7.596, 4.288, -1.087], [-4.557, 4.288, -1.087], [0.0, 3.079, -1.02], [-6.076, 3.079, -1.02], [-3.038, 3.079, -1.02], [0.0, 5.69, -0.913], [-6.076, 5.69, -0.913], [-3.038, 5.69, -0.913], [-1.519, 4.504, 0.913], [-7.596, 4.504, 0.913], [-4.557, 4.504, 0.913], [-1.519, 1.308, 1.02], [-7.596, 1.308, 1.02], [-4.557, 1.308, 1.02], [0.0, 0.099, 1.087], [-6.076, 0.099, 1.087], [-3.038, 0.099, 1.087], [-1.519, 2.918, 1.897], [-7.596, 2.918, 1.897], [-4.557, 2.918, 1.897], [0.0, 2.961, 2.931], [-6.076, 2.961, 2.931], [-3.038, 2.961, 2.931], [0.0, 5.772, 3.02], [-6.076, 5.772, 3.02], [-3.038, 5.772, 3.02], [-7.596, 0.006, 4.054], [-4.557, 0.006, 4.054], [-1.519, 0.006, 4.054], [0.0, 2.826, 4.864], [-6.076, 2.826, 4.864], [-3.038, 2.826, 4.864], [-7.596, 1.616, 4.931], [-4.557, 1.616, 4.931], [-1.519, 1.616, 4.931], [-7.595, 4.223, 5.03], [-4.557, 4.225, 5.037], [-1.517, 4.224, 5.035], [-6.088, 3.05, 6.87], [-3.034, 3.047, 6.871], [-9.102, 3.047, 6.872], [-9.109, 5.656, 6.941], [-6.082, 5.657, 6.946], [-3.033, 5.661, 6.953], [-1.518, 4.451, 7.034], [-4.554, 4.456, 7.031], [-7.596, 4.451, 7.032], [-9.113, 1.449, 7.834], [-6.07, 1.454, 7.834], [-3.032, 1.452, 7.858], [-4.564, 1.492, 8.865], [-1.5, 1.482, 8.876], [-7.594, 1.424, 8.883], [-1.502, 4.354, 8.966], [-4.568, 4.364, 8.956], [-7.606, 4.357, 8.992], [-3.039, 4.408, 9.992], [-0.011, 4.31, 10.023], [-6.072, 4.349, 10.0], [-7.563, 1.586, 10.785], [-3.05, 0.229, 10.804], [-1.596, 1.527, 10.828], [-4.489, 1.55, 10.827], [-6.036, 2.738, 10.876], [-0.018, 2.695, 10.906], [-3.031, 2.831, 10.949], [-0.035, 0.05, 11.099], [-6.051, 0.114, 11.043], [-7.605, 1.371, 12.759], [-1.557, 1.164, 12.826], [-4.571, 1.241, 12.834], [-7.46, 4.518, 12.798], [-0.062, 5.776, 13.2], [-6.0, -0.045, 13.203], [-0.702, 4.099, 13.502], [-8.19, 2.947, 13.796], [-4.898, 4.444, 13.93], [-3.053, 1.496, 13.972], [-0.286, 1.391, 15.607], [-4.825, 4.353, 15.856], [-7.077, 5.846, 15.737], [-4.85, 1.597, 15.877], [-2.518, 2.994, 15.913], [-2.611, 5.825, 15.968], [-7.227, 3.056, 16.017], [-0.318, 4.53, 16.157], [-5.483, 5.884, 18.113], [-0.914, 2.96, 18.151], [-5.558, 3.008, 18.186], [-3.277, 1.592, 18.123], [-1.013, 0.141, 18.222], [-3.223, 4.389, 18.203], [-7.798, 1.483, 18.127], [-7.786, 4.543, 18.242], [-6.252, 1.533, 20.4], [-1.711, 1.564, 20.452], [-1.688, 4.444, 20.466], [-6.27, 4.465, 20.448], [-3.981, 3.007, 20.444], [-8.528, 2.995, 20.441], [-3.971, 0.083, 20.434], [-8.55, 0.112, 20.461], [-4.714, 4.402, 22.716], [-0.136, 4.485, 22.702], [-0.143, 1.51, 22.775], [-4.696, 1.596, 22.712], [-2.446, 0.099, 22.736], [-6.953, 0.106, 22.673], [-2.39, 2.999, 22.708], [-7.013, 2.969, 22.718]]}}], "notes_on_the_results": {"notes": ["in cell 1 one or more of the contact's atoms have at least four O neighbours, as in their oxide, which the mixed layer's thickness can miss; the barrier is that of this reacted interface", "in its cell the two crystals have mixed, so the interface isn't abrupt: the barrier there is that of the mixed layer found, and not of the contact's own crystal and face, and the interface energy includes the heat of that reaction, as far as this thin cell and short search let it go", "the search could add or remove atoms at the chemical potentials given, as if from a reservoir, and the interface energy includes what that gained; had the two crystals been their only source, with pure elements left over, the same cells would give 1.06 J/m², or less if those elements reacted in turn", "the valence edge is the highest level on the k-mesh, without spin–orbit coupling, so the gap and the hole barrier may be a little over this method's converged values"]}, "run_times": ["structure search with the learned potential PET-MAD, 2 runs (176 to 231 atoms): 845 to 852 s each on 16 vCPUs (AMD EPYC, Intel Xeon).", "r²SCAN relaxation (176 atoms): 320 s on 16 vCPUs (AMD EPYC).", "r²SCAN single point (176 atoms): 1,755 s on 16 vCPUs (AMD EPYC)."]}